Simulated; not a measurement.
{"series": "A radical breaks one of a surface atom's bonds (the etchant: H; the surface: Si₀.₅Ge₀.₅(100)-(2×1), with one Cl on each dimer atom; the site: 6; the atom's end groups: Cl; the atom's bonds to the solid: 3; the atom that the radical attacks: the reacting one; the kind of bond: one to the solid)", "what_changes": "the bond", "about": "These values are gathered from the members' own records, and the series may have further members that aren't given here. A pair of members is compared in the methods that have both. The methods disagree on it if two put it in opposite orders, each by more than any stated margin, and it's otherwise too close to tell if one is within that margin. Signs are counted likewise. A percentage is null where the mean size is within the margin. Agreement between methods doesn't show that they're right.", "quantities": [{"quantity": "the reaction energy, in eV", "methods_and_checks": [{"for": ["to *GeCl (a dimer bond)"], "about": "Plane-wave PAW DFT on slabs in the DFT code, with no zero-point terms. A learned potential proposed the structures, r²SCAN+rVV10 converged them, and any other method is a single point on those. For five abstractions of H from silanes and germane by H or Br atoms in the gas, whose measured activation energies are 0.03 to 0.22 eV, r²SCAN+rVV10 and HSE06-D3(BJ) gave no barrier, and CCSD(T) on r²SCAN+rVV10's paths was 67% too low, so all missed our mark. The highest step of one atom's removal didn't predict the measured activation energies of eight whole etches of Si and SiO₂, and missed our mark. Three of those, all by halogens or their atoms, had a stage for which no path to a stable product was found, and the other five were off by 0.8 eV on average (about 80%). RPBE has no dispersion term, so can put a state that dispersion binds, as it does a large adsorbed molecule, far too high. The methods' agreement is therefore also counted without it. A value “on a cluster” is a hybrid's on the slab, corrected to the named method on a cluster that is cut from it, and so isn't independent of that hybrid's."}, {"for": ["to *Si (a back bond)"], "about": "Plane-wave PAW DFT on slabs in the DFT code, with no zero-point terms. A learned potential proposed the structures, r²SCAN+rVV10 converged them, and any other method is a single point on those. For five abstractions of H from silanes and germane by H or Br atoms in the gas, whose measured activation energies are 0.03 to 0.22 eV, r²SCAN+rVV10 and HSE06-D3(BJ) gave no barrier, and CCSD(T) on r²SCAN+rVV10's paths was 67% too low, so all missed our mark. The highest step of one atom's removal didn't predict the measured activation energies of eight whole etches of Si and SiO₂, and missed our mark. Three of those, all by halogens or their atoms, had a stage for which no path to a stable product was found, and the other five were off by 0.8 eV on average (about 80%). RPBE has no dispersion term, so can put a state that dispersion binds, as it does a large adsorbed molecule, far too high. The methods' agreement is therefore also counted without it."}], "members": [{"member": "to *GeCl (a dimer bond)", "note": "Its own record lists a doubt.", "r²SCAN+rVV10": -1.53, "HSE06-D3(BJ)": -1.44, "rev-vdW-DF2": -1.63, "RPBE": -1.25, "ωB97M-V on a cluster": -1.57}, {"member": "to *Si (a back bond)", "note": "Its own record lists a doubt. A search for the etchant's first reaction there has a record of its own. One of its states has partly filled levels, and so no true spin state. It's to the lowest product found. The first search's product gives -0.66 eV in r²SCAN+rVV10.", "r²SCAN+rVV10": -0.97, "HSE06-D3(BJ)": -0.88, "rev-vdW-DF2": -1.07, "RPBE": -0.73}], "agreement": {"margin": 0.03, "all methods but RPBE and ωB97M-V on a cluster": {"on_each_member's_sign": {"agree": 2, "disagree": 0}, "on_each_pair's_order": {"agree": 1, "disagree": 0}}, "all methods": {"on_each_member's_sign": {"agree": 2, "disagree": 0}, "on_each_pair's_order": {"agree": 1, "disagree": 0}}, "HSE06-D3(BJ) against r²SCAN+rVV10": {"on_each_member's_sign": {"agree": 2, "disagree": 0}, "on_each_pair's_order": {"agree": 1, "disagree": 0}, "mean_difference": 0.09, "mean_absolute_difference_as_percent_of_the_mean_size": 7.2, "mean_absolute_difference_in_changes_between_members_as_percent_of_their_mean_size": 0.0}, "rev-vdW-DF2 against r²SCAN+rVV10": {"on_each_member's_sign": {"agree": 2, "disagree": 0}, "on_each_pair's_order": {"agree": 1, "disagree": 0}, "mean_difference": -0.1, "mean_absolute_difference_as_percent_of_the_mean_size": 8.0, "mean_absolute_difference_in_changes_between_members_as_percent_of_their_mean_size": 0.0}, "RPBE against r²SCAN+rVV10": {"on_each_member's_sign": {"agree": 2, "disagree": 0}, "on_each_pair's_order": {"agree": 1, "disagree": 0}, "mean_difference": 0.26, "mean_absolute_difference_as_percent_of_the_mean_size": 20.8, "mean_absolute_difference_in_changes_between_members_as_percent_of_their_mean_size": 7.1}}}]}